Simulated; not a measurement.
{"formula": "Ni2IrPd", "space_group": "Pmmm", "property": "magnetocrystalline anisotropy and orbital moments", "method": {"name": "r²SCAN with spin–orbit coupling, in the projected form, by second variation, summed by tetrahedra", "program": "dft", "known_error": "On 20 ferromagnetic metals in our tests, given their measured structures and orders, it had the measured easy direction for 16 and the anisotropy constant within a factor of two for 10, but another order can reverse its sign. r²SCAN has no unique form for spins that can tilt. On 60 random magnets with small cells, in the DFT code but with smearing, older PAW data and coarser k-meshes, the spin–orbit part in its multicollinear form, which we trust less, differed from the projected form's by a median of 21%, and had the other sign for 6. In the projected form, second variation came within 10% of self-consistent runs for 56 of the 58 of those that had both."}, "notes": ["With so heavy an element, second variation can be a third off a self-consistent result.", "The anisotropy is for 0 K, and includes the dipolar energy. We haven't tested the orbital moments against measurements.", "The remaining notes are on the crystal's structure and ground state.", "r²SCAN can give a metal moments that are too large, or that the real one lacks, and can choose the wrong order."], "structure": {"cell": {"a": 2.668, "b": 3.525, "c": 5.39}, "sites": [["Ni", "2q", 0, 0, 0.2373], ["Ir", "1f", 0.5, 0.5, 0], ["Pd", "1h", 0.5, 0.5, 0.5]], "relaxed_in": "r²SCAN", "starting_structure": "a calculated one from the Alexandria database"}, "values": {"anisotropy_constant_MJ_per_m3": 4.52, "anisotropy_energy_meV_per_magnetic_atom": 0.72, "easy_axis": "a", "hard_axis": "c", "direction_is_clear_of_the_k_point_error": true, "orbital_moments_μB": {"spins along a": {"Ni": 0.041}, "spins along b": {"Ni": 0.052}}}, "ground_state": {"method": "r²SCAN", "program": "dft", "energy_above_hull_meV_per_atom": 72, "magnetic_order": "antiferromagnetic"}, "notes_on_the_results": {"notes": ["In the calculated order, spins are opposed in all of the Ni–Ni pairs at 2.56 Å and in all at 2.67 Å. The real crystal's pattern can be another.", "Spin–orbit coupling is added to the collinear state by second variation. In r²SCAN the spin moments within atomic spheres are Ni ±0.77 μB.", "The easiest direction is a. Spins along b cost 0.72 meV per magnetic atom more, and along c, the hardest, 0.98. The barrier between the first two is K = 4.52 MJ/m³, to within about 0.27 from the k-points and how they are summed.", "In meV per magnetic atom, the energy along b less that along a is made of +0.78 from spin–orbit coupling in second variation with smearing, −0.06 from removing the smearing and +0.00 from the dipolar fields between the atoms (without a sample's shape). Half the change in each element's spin–orbit energy is Ni +0.01, Ir +0.53, Pd +0.19. That splits what two elements cause together equally between them, and would add up to the first part if second order were exact.", "Orbital moments are means over a site's atoms, projected on orthogonalised (Löwdin) atomic orbitals, in second variation, and positive where parallel to the atom's spin.", "The dipolar part is summed over the spin density of the run without spin–orbit coupling. It leaves out each atom's field on itself, taking an atom to be all the points that lie nearest to it.", "In its projected form, r²SCAN sees the spin density only along the direction that is being tested, so a tilt of the spins away from that direction has no exchange field.", "The finest k-mesh has 4,000 points. The directions' energies are summed on it by tetrahedra, which have no smearing but converge more slowly with the k-mesh. The density, the spin and orbital moments and the elements' shares have a Gaussian smearing of 0.1 eV. The PAW data and the cutoff, of 627 eV, are the defaults of the DFT code."]}, "run_times": {"this_property": ["r²SCAN single point (8 atoms, 500 k-points, spin-polarised): 77 s on 4 vCPUs (Intel Xeon).", "NumPy and SciPy, dipolar sum over the spin density: 7 s on 4 vCPUs (Intel Xeon).", "r²SCAN single point with force-theorem magnetic anisotropy, continued from the converged state (8 atoms, 500 k-points, 4,000-point k-mesh for the non-self-consistent bands, spin-polarised): 19 min on 4 vCPUs (Intel Xeon).", "Together these used 81 vCPU-minutes."]}}